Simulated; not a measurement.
{"formula": "Ba3Rh2Hg2", "space_group": "C2/m", "property": "Bader charges", "method": {"name": "r²SCAN, with Bader's analysis of the density", "program": "our DFT code", "known_error": "In our tests on over 100 crystals, our DFT code's and VASP's mean charges of an element differed by 0.01 e in the median, and by about 0.3 e at most, in perchlorates, where our DFT code's match a calculation with all the electrons."}, "notes": ["Sites are numbered by element in the order of the structure's list, and are given only where an element's atoms differ by 0.05 e or more.", "A Bader charge is not an oxidation state: in a salt it's usually smaller, and in an alloy it also counts how the atoms share the space.", "Our own script averages the atoms' charges, and gives any maximum of the density on a bond between two like atoms of a non-metal or metalloid to those atoms.", "Electrons between the atoms, as in an electride, count as an atom's unless the density has a maximum there.", "The values leave out spin–orbit coupling."], "values": {"mean_charges_e": {"Ba": 1.19, "Rh": -0.87, "Hg": -0.91}, "charges_of_unlike_sites_e": {"Ba1": 1.24, "Ba2": 1.17}, "mean_basin_volumes_Å3": {"Ba": 30.3, "Rh": 26.8, "Hg": 39.9}}, "structure": {"cell": {"a": 12.292, "b": 4.45, "c": 9.056, "beta": 115.17}, "sites": [["Ba", "2a", 0, 0, 0], ["Ba", "4i", 0.1939, 0, 0.6702], ["Rh", "4i", 0.2974, 0, 0.0545], ["Hg", "4i", 0.4822, 0, 0.6834]], "relaxed_in": "r²SCAN", "starting_structure": "a calculated one from the Alexandria database"}, "ground_state": {"method": "r²SCAN", "program": "our DFT code", "energy_above_hull_meV_per_atom": 0, "magnetic_order": "none"}, "run_times": {"this_property": ["Our DFT code, r²SCAN single point with Bader charges (7 atoms, 450 k-points): 7 s on 16 vCPUs (AMD EPYC)."]}}